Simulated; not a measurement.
{"formula": "Cu5PdS4", "space_group": "Pmmn", "property": "electric field gradients and quadrupole couplings", "method": {"name": "r²SCAN", "program": "dft", "known_error": "In our tests on 74 crystals, 83 quadrupole couplings of various elements lay typically 10% from the measured ones, and within 25% four times in five, though small ones can be far off."}, "notes": ["The gradients are for atoms at rest. Vzz is the tensor's principal value of largest size. A coupling is the size of eQVzz/h, for the isotope's tabulated quadrupole moment Q (Stone, IAEA, INDC(NDS)-0833, 2021). A site's number counts its element's sites in the structure's order."], "caution": "Some of these results are doubtful; see the notes after them.", "structure": {"origin_choice": 2, "cell": {"a": 7.304, "b": 8.234, "c": 5.266}, "sites": [["Cu", "2a", 0.25, 0.25, 0.2386], ["Cu", "8g", 0.0577, 0.5773, 0.2781], ["Pd", "2b", 0.25, 0.75, 0.6357], ["S", "4e", 0.25, 0.0411, 0.5597], ["S", "4f", 0.5139, 0.25, 0.0367]], "relaxed_in": "r²SCAN", "starting_structure": "a calculated one from the Alexandria database"}, "values": {"sites": {"Cu1": {"Vzz_1e21_V_per_m2": -3.24, "asymmetry": 0.13, "Vzz_axis": "along a", "isotope": "63Cu", "quadrupole_coupling_size_MHz": 17.2, "highest_NQR_line_MHz": 8.63}, "Cu2": {"Vzz_1e21_V_per_m2": 3.05, "asymmetry": 1.0, "isotope": "63Cu", "quadrupole_coupling_size_MHz": 16.2, "highest_NQR_line_MHz": 9.37}, "Pd": {"Vzz_1e21_V_per_m2": null}, "S1": {"Vzz_1e21_V_per_m2": -4.17, "asymmetry": 0.51, "isotope": "33S", "quadrupole_coupling_size_MHz": 6.99, "highest_NQR_line_MHz": 3.65}, "S2": {"Vzz_1e21_V_per_m2": 5.81, "asymmetry": 0.28, "isotope": "33S", "quadrupole_coupling_size_MHz": 9.74, "highest_NQR_line_MHz": 4.94}}}, "ground_state": {"method": "r²SCAN", "program": "dft", "energy_above_hull_meV_per_atom": 90, "magnetic_order": "none"}, "notes_on_the_results": {"notes": ["In 10²¹ V/m², Vzz comes out as +2.87 (asymmetry 0.20) at Pd. That isn't given as a value, since it's what is left of large parts that cancel, on which our codes have disagreed.", "By Löwdin's projections, Cu1's d orbitals hold 9.69 electrons, and dxy + dx²−y² − (dxz + dyz)/2 − dz² is +0.04, with z along the axis of Vzz; Cu2's d orbitals hold 9.73 electrons, and dxy + dx²−y² − (dxz + dyz)/2 − dz² is −0.10, with z along the axis of Vzz. These counts move charge from anions to cations, so they compare only between sites with like neighbours, and to about 0.03 electron. A positive imbalance makes Vzz more positive, but uneven p orbitals, which aren't counted, often outweigh it.", "At S1 and S2, a coarser mesh of k-points may change the gradient by up to a quarter, or by 0.04 × 10²¹ V/m² where it is small.", "Where the asymmetry is near 1, Vzz's sign and axis say little."]}, "run_times": {"this_property": ["r²SCAN single point with electric field gradients, 2 runs (20 atoms): 22 s (280 k-points) and 47 s (630 k-points) on 16 vCPUs (Intel Xeon).", "r²SCAN single point (20 atoms, 280 k-points): 18 s on 16 vCPUs (AMD EPYC).", "Together these used 23 vCPU-minutes."]}}